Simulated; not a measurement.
{"series": "XPS lines: The electrode's outermost N site at interface 1, in a stack of monoclinic ZrO₂(010) between TiN(001) electrodes, by what takes it", "what_changes": "what takes it. The atom with the hole differs too, as each member says", "about": "These values are gathered from the members' own records, and the series may have further members that aren't given here. A pair of members is compared in the methods that have both. The methods disagree on it if two put it in opposite orders, each by more than any stated margin, and it's otherwise too close to tell if one is within that margin. Signs are counted likewise. A percentage is null where the mean size is within the margin. Agreement between methods doesn't show that they're right.", "quantities": [{"quantity": "the change that the defect makes in an atom's Ti 2p binding energy, in eV", "methods_and_checks": ["XPS binding energies by ΔSCF in VASP 6.6.1, with plane waves to 420 eV and PAW potentials, in the meta-GGA r²SCAN, the meta-GGA LAK and the GGA PBEsol, each self-consistent. A binding energy is the total energy with one core electron taken from one atom, less the ground state's, with the atoms held. The valence electrons relax about the hole. The hole is spherical and has no spin, and the other core electrons are frozen, so there are no multiplets, spin–orbit splittings, satellites or widths. The structures were relaxed beforehand in our DFT code's r²SCAN. The runs have the one k-point (¼, ¼, 0), 0.2 eV of Gaussian smearing and no spin. The electron goes to the Fermi level, so the cell stays neutral. The hole's periodic images are removed by this study's own model of a Gaussian charge between grounded plates, with the oxide's calculated optical permittivity. The metal's electrons screen the hole, partly on its own atom, whose gain is counted in the bands within about 1 eV of the Fermi level. Holes are made only in the metal and within about 5.5 Å of it, since in so small a cell a further one and its images can pull the oxide's conduction band down to the Fermi level. The defect has the lowest form that a search found near its site, from starts that were built by rule or proposed by learned potentials. It's named as it was built, and its bonds show what it became. Only a few of the added and near atoms have a hole. Most near ones were picked for a bond to an added atom or for the largest change of their potential in our DFT code, so they aren't typical. The Fermi level sets its charge. Its own images are removed by that model too, with the static permittivity and a charge that is fitted to the far atoms' levels. Each binding energy is calculated as a difference from the same line in a gas, and put on an absolute scale by the measured Ti 2p₃/₂ at 465.4 eV in TiCl₄ (as given in Kahk, Faraday Discuss., 236, 364, 2022). A shift uses no measured value. Against measurements, this study's HSE06 values (r²SCAN's at metals) were off on average by 0.32 eV (28.4%) in 55 shifts of atoms at interfaces or defects (with the right sign in 50 of the 51 of 0.3 eV or more), 0.33 eV (12.1%) in 16 shifts between layers (with the right sign in 16 of the 16 of 0.3 eV or more) and 0.42 eV (42% of a typical shift of 1 eV) in 38 lines counted from another element's or from a metal's Fermi level. Our marks are 25% with nine right signs in ten for each of the first two groups, and 0.5 eV for the third. By those, the first misses. Without GeO₂'s values, whose miss led us to change Ge's PAW file, the first group was 0.29 eV (26.6%) off, and the first misses. 49 more measured values have no calculated one. A measured peak's assignment to a bonding is itself often inferred, and some were measured on another shell, as Ga's and Ge's 3d. As a test of the frozen core, HSE06's shifts between gas molecules were set against all-electron ΔSCF in PySCF: Ti 2p was, in one shift, 0.29 eV (7%) too large. Each value is one atom's, in one small model, and atoms of one bonding differ by a few tenths of an eV in a glass. The core is frozen but for the hole."], "members": [{"member": "Al in place of N (built at N116), 2.4 Å into the monoclinic ZrO₂(010) from the electrode's outer plane at interface 1: Ti118, 3.3 Å from the defect's centre, with bonds to four N and one O", "note": "With the defect, Al289 lies 2.4 Å from the site of N116, on which it was put; 22 bonds beyond the defect's own atoms have formed or broken, so the changes include a rearrangement of the stack.", "r²SCAN": -0.38, "LAK": -0.38, "PBEsol": -0.37}, {"member": "O in place of N (built at N116), in the electrode's outer plane at interface 1: Ti95, bonded to the added O, with bonds to five N and one O", "r²SCAN": 0.12, "LAK": 0.11, "PBEsol": 0.12}], "agreement": {"margin": 0.1, "all methods": {"on_each_member's_sign": {"agree": 2, "disagree": 0}, "on_each_pair's_order": {"agree": 1, "disagree": 0}}, "LAK against r²SCAN": {"on_each_member's_sign": {"agree": 2, "disagree": 0}, "on_each_pair's_order": {"agree": 1, "disagree": 0}, "mean_difference": -0.005, "mean_absolute_difference_as_percent_of_the_mean_size": 2.0, "mean_absolute_difference_in_changes_between_members_as_percent_of_their_mean_size": 2.0}, "PBEsol against r²SCAN": {"on_each_member's_sign": {"agree": 2, "disagree": 0}, "on_each_pair's_order": {"agree": 1, "disagree": 0}, "mean_difference": 0.005, "mean_absolute_difference_as_percent_of_the_mean_size": 2.0, "mean_absolute_difference_in_changes_between_members_as_percent_of_their_mean_size": 2.0}}}]}